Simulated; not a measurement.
{"material": "amorphous SiO₂/largely crystalline HfO₂ with an oxide layer of 50% Ge and 50% La", "family": "dipole layers between amorphous silica and largely crystalline hafnia", "design": {"dopant": "Ge", "codopant": "La", "share": 50}, "added_cations_1e14_per_cm2": {"Ge": 3.63, "La": 3.63}, "method": "Learned potentials made this structure. NEP89 quenched the two films, and PET-MAD relaxed them, and then, with every mass set to 25 u, melted the middle of the stack at 5000 K, held it at 3200 K for 4.5 ps, cooled it to 1400 K in 9 ps and then to 100 K, and relaxed it. r²SCAN at 500 eV (PAW, Γ point, dipole correction) then relaxed it for up to 12 steps, towards 0.12 eV/Å. Atoms tagged 0 stayed where the potentials put them, and those tagged 2 moved as one body. The undoped stacks' and crystalline oxides' values were calculated beforehand in the DFT code, with the same PAW files. A threshold shift is the vacuum step of a blank, which is the same stack with a layer of HfO₂, less this stack's.", "check_against_measurements": "This method missed its check: for six elements, differences between mean shifts were 0.32 V off, where 0.25 was allowed and predicting no change gives 0.44. That supports a large change's direction, and not its size. The other quantities are unchecked. No measured shift was compared for Ge.", "limits": "There is no silicon channel, gate metal or fixed charge, and the layer was put at the interface by hand. The potentials have no explicit long-range electrostatics. PET-MAD's energies favour large dipoles more than r²SCAN's do, so it probably exaggerates differences between layers. The slab's free faces can set its gap. The melt's height is fixed by an assumed volume for each oxide, which the added thickness mostly repeats.", "note": "This is one small glass. Its step scatters from glass to glass by 0.6 to 1.2 V, depending on the layer, so only the mean of many is a prediction. A state's shares are as the DFT code divides it among the atoms, and another division would give other shares.", "zero_of_the_shifts": "The blank only adds HfO₂ to HfO₂, which should shift nothing, yet its vacuum step lies 0.26 ± 0.05 V from that of the stack with no layer, for an unknown cause. So the zero of these shifts is unsure by about that much, and those from the blank were mostly more negative than the measured ones.", "threshold_shift_of_all_cells_V": {"mean": -0.325, "standard_error": 0.071, "cells": 128, "mean_from_the_stack_with_no_layer": -0.06}, "r2SCAN": {"vacuum_step_hafnia_less_silica_eV": -0.332, "slab_gap_eV": 3.944, "highest_filled_state_shares": {"Si": 0.0, "O": 0.95, "Hf": 0.05, "Ge": 0.0, "La": 0.0}, "lowest_empty_state_shares": {"Si": 0.01, "O": 0.25, "Hf": 0.13, "Ge": 0.03, "La": 0.59}, "threshold_shift_V": -1.446, "largest_force_left_eV_per_angstrom": 0.042, "dopants": {"Ge": {"effective_coordination_number": 4.12, "oxygen_bond_angstrom": 1.771, "share_of_its_oxygens_on_Si": 0.25, "share_of_its_oxygens_on_Hf": 0.5}, "La": {"effective_coordination_number": 5.99, "oxygen_bond_angstrom": 2.476, "share_of_its_oxygens_on_Si": 0.29, "share_of_its_oxygens_on_Hf": 0.67}}, "Si_O_Si_bridges": 43, "oxygens_on_one_Si": 10, "O_O_bonds": 0}, "structure_from_the_learned_potentials": {"cell_angstrom": [10.5, 10.5, 29.0], "elements": "Si O O Si O O O O O O O O O O Si O O O O Si O Si O Si O O O Si O O Si O Si Si O O O O O Si O O Si Si Si Si Si O O O O O O Si Si O O O Si Si Si Si O O O O O O Si Si O O O O O Hf O O Hf Hf O O O Hf Hf O Hf O Hf O O Hf O O O O O O O O O O Hf Hf O Hf O Hf Hf Hf O O Hf O O O O O O O O Hf O O O O O O Hf O O Hf O Hf Hf O Hf O Hf Hf Hf O O O Ge O O O O Ge O O O Ge La O La O O O Ge La La O O O", "tags": "0110000011001011011111110101001001100110111010111110011011000011000001101222211212122212221112222212212111211111211122111211212112221111222121221111111111111111111111", "positions_angstrom": [[5.218, 5.362, 7.832], [1.997, 6.449, 10.795], [8.235, 3.552, 9.043], [4.324, 3.213, 5.943], [1.137, 1.319, 5.759], [6.629, 0.207, 5.961], [0.399, 10.289, 7.913], [4.559, 6.758, 7.273], [2.669, 4.004, 10.012], [2.047, 0.66, 12.309], [2.836, 3.386, 5.301], [2.194, 7.564, 6.489], [0.876, 8.519, 9.92], [7.838, 1.337, 8.078], [1.464, 3.213, 9.231], [8.512, 5.88, 9.712], [4.456, 1.588, 6.072], [8.991, 9.304, 9.475], [9.299, 4.06, 14.556], [8.239, 2.824, 14.564], [5.707, 5.487, 9.38], [4.408, 9.853, 9.267], [3.641, 0.405, 10.231], [6.611, 3.076, 11.951], [0.028, 6.51, 5.34], [10.298, 10.361, 11.627], [10.154, 7.907, 7.494], [1.615, 7.948, 11.26], [5.563, 3.87, 5.067], [4.366, 4.037, 7.366], [0.685, 1.304, 11.638], [4.326, 9.26, 6.12], [7.028, 4.199, 5.769], [9.29, 4.747, 8.878], [0.92, 7.987, 12.729], [3.38, 8.829, 8.485], [7.637, 2.713, 5.977], [5.464, 9.115, 10.259], [7.688, 2.516, 13.036], [1.472, 2.885, 6.037], [3.613, 5.217, 12.322], [7.664, 9.693, 11.631], [6.45, 8.614, 11.431], [0.607, 7.782, 6.171], [2.336, 4.962, 11.309], [0.201, 0.11, 6.292], [8.905, 10.248, 10.78], [6.972, 4.61, 11.535], [8.548, 7.012, 19.559], [5.179, 2.984, 12.699], [4.56, 0.18, 12.77], [1.792, 2.91, 7.629], [9.182, 0.542, 5.98], [7.014, 5.725, 10.354], [7.777, 2.098, 9.478], [9.522, 5.233, 7.39], [6.527, 2.247, 10.526], [1.049, 1.922, 10.178], [10.381, 8.952, 8.726], [7.81, 1.194, 6.477], [5.103, 0.162, 6.513], [3.623, 8.076, 7.059], [0.225, 4.252, 9.389], [8.832, 1.307, 10.395], [5.194, 0.178, 8.121], [0.514, 9.245, 5.456], [6.644, 5.122, 7.064], [0.252, 3.848, 5.564], [9.777, 5.136, 5.803], [3.348, 10.38, 11.741], [2.888, 3.271, 14.449], [8.309, 4.967, 5.081], [1.747, 1.491, 17.945], [5.385, 8.46, 22.108], [5.387, 5.741, 21.924], [1.889, 6.996, 23.506], [1.888, 5.742, 21.924], [1.226, 4.303, 12.24], [0.794, 3.622, 14.086], [5.383, 1.74, 23.497], [1.01, 5.49, 14.843], [3.634, 0.447, 23.862], [3.487, 9.491, 20.28], [7.134, 9.578, 22.394], [0.136, 4.333, 22.412], [1.883, 3.215, 22.115], [6.319, 5.165, 15.995], [7.132, 2.887, 23.932], [8.882, 1.74, 23.5], [8.885, 3.218, 22.119], [10.361, 4.6, 20.153], [5.019, 2.579, 19.798], [0.009, 6.915, 17.851], [7.134, 8.142, 23.928], [1.879, 0.492, 21.911], [8.889, 5.746, 21.93], [8.882, 0.493, 21.911], [1.887, 8.462, 22.108], [5.55, 9.953, 18.014], [0.133, 2.887, 23.933], [5.384, 0.489, 21.91], [10.206, 1.605, 19.561], [3.635, 4.33, 22.404], [1.938, 0.235, 19.654], [3.052, 7.006, 16.924], [6.966, 5.994, 19.04], [3.637, 8.144, 23.927], [2.975, 2.452, 16.642], [8.904, 3.172, 19.647], [10.248, 1.666, 17.221], [7.176, 9.495, 20.292], [4.002, 4.301, 20.089], [5.386, 6.994, 23.507], [7.858, 5.659, 17.268], [5.273, 7.107, 19.259], [3.481, 1.545, 20.03], [7.132, 0.446, 23.867], [3.639, 5.699, 23.879], [7.403, 1.722, 19.506], [6.957, 6.875, 15.116], [4.851, 2.434, 17.834], [3.636, 9.578, 22.39], [4.341, 1.212, 15.581], [5.928, 8.352, 12.949], [7.136, 5.699, 23.884], [0.101, 9.566, 20.255], [8.886, 8.465, 22.116], [2.757, 4.233, 17.393], [8.846, 0.007, 19.714], [5.386, 3.214, 22.112], [0.143, 5.699, 23.887], [1.882, 1.74, 23.499], [2.992, 9.343, 14.594], [5.31, 9.037, 19.644], [10.459, 6.552, 19.862], [7.184, 4.32, 20.139], [0.137, 9.58, 22.392], [0.131, 0.445, 23.867], [8.888, 6.997, 23.512], [3.524, 5.615, 18.562], [7.135, 4.332, 22.409], [5.384, 5.186, 17.691], [3.633, 2.888, 23.928], [0.14, 8.143, 23.926], [6.993, 8.454, 14.364], [1.008, 2.203, 15.67], [6.917, 3.34, 15.428], [6.931, 7.168, 11.007], [0.063, 2.058, 12.894], [1.579, 7.817, 17.543], [3.001, 8.797, 11.538], [9.25, 3.257, 17.719], [4.717, 5.248, 14.722], [4.401, 10.341, 14.514], [2.745, 6.974, 14.57], [1.973, 6.793, 19.256], [9.574, 6.466, 15.712], [8.804, 1.543, 15.402], [8.989, 0.126, 17.712], [8.715, 8.712, 14.418], [4.149, 4.072, 13.56], [6.602, 1.049, 16.907], [0.366, 9.773, 14.172], [6.017, 9.743, 15.125], [1.783, 9.43, 18.111], [0.85, 8.148, 15.774]]}, "structure_after_r2SCAN": {"cell_angstrom": [10.5, 10.5, 29.0], "elements": "Si O O Si O O O O O O O O O O Si O O O O Si O Si O Si O O O Si O O Si O Si Si O O O O O Si O O Si Si Si Si Si O O O O O O Si Si O O O Si Si Si Si O O O O O O Si Si O O O O O Hf O O Hf Hf O O O Hf Hf O Hf O Hf O O Hf O O O O O O O O O O Hf Hf O Hf O Hf Hf Hf O O Hf O O O O O O O O Hf O O O O O O Hf O O Hf O Hf Hf O Hf O Hf Hf Hf O O O Ge O O O O Ge O O O Ge La O La O O O Ge La La O O O", "tags": "0110000011001011011111110101001001100110111010111110011011000011000001101222211212122212221112222212212111211111211122111211212112221111222121221111111111111111111111", "positions_angstrom": [[5.218, 5.362, 7.832], [1.934, 6.488, 10.671], [8.174, 3.573, 9.015], [4.324, 3.213, 5.943], [1.137, 1.319, 5.759], [6.629, 0.207, 5.961], [0.399, 10.289, 7.913], [4.559, 6.758, 7.273], [2.635, 4.021, 9.955], [1.969, 0.668, 12.245], [2.836, 3.386, 5.301], [2.194, 7.564, 6.489], [0.884, 8.583, 9.899], [7.838, 1.337, 8.078], [1.433, 3.211, 9.21], [8.498, 5.888, 9.709], [4.456, 1.588, 6.072], [8.968, 9.31, 9.435], [9.124, 4.106, 14.368], [8.077, 2.864, 14.426], [5.696, 5.51, 9.371], [4.388, 9.862, 9.253], [3.606, 0.412, 10.197], [6.479, 3.084, 11.862], [0.028, 6.51, 5.34], [10.24, 10.365, 11.561], [10.154, 7.907, 7.494], [1.59, 7.968, 11.224], [5.563, 3.87, 5.067], [4.366, 4.037, 7.366], [0.619, 1.307, 11.558], [4.326, 9.26, 6.12], [7.028, 4.199, 5.769], [9.254, 4.746, 8.873], [0.863, 7.998, 12.662], [3.38, 8.829, 8.485], [7.637, 2.713, 5.977], [5.44, 9.089, 10.2], [7.54, 2.471, 12.921], [1.472, 2.885, 6.037], [3.527, 5.284, 12.214], [7.598, 9.714, 11.578], [6.4, 8.621, 11.394], [0.607, 7.782, 6.171], [2.259, 5.011, 11.214], [0.201, 0.11, 6.292], [8.841, 10.262, 10.734], [6.923, 4.612, 11.509], [8.306, 7.203, 19.344], [5.034, 3.03, 12.582], [4.49, 0.241, 12.716], [1.792, 2.91, 7.629], [9.182, 0.542, 5.98], [6.996, 5.744, 10.353], [7.714, 2.122, 9.456], [9.522, 5.233, 7.39], [6.415, 2.274, 10.429], [1.017, 1.896, 10.1], [10.381, 8.952, 8.726], [7.81, 1.194, 6.477], [5.103, 0.162, 6.513], [3.623, 8.076, 7.059], [0.177, 4.223, 9.376], [8.75, 1.332, 10.391], [5.194, 0.178, 8.121], [0.514, 9.245, 5.456], [6.644, 5.122, 7.064], [0.252, 3.848, 5.564], [9.777, 5.136, 5.803], [3.286, 10.396, 11.705], [2.731, 3.357, 14.312], [8.309, 4.967, 5.081], [1.497, 1.686, 17.79], [5.035, 8.595, 21.859], [5.036, 5.876, 21.674], [1.538, 7.13, 23.256], [1.537, 5.876, 21.674], [1.123, 4.363, 12.115], [0.635, 3.69, 13.95], [5.033, 1.875, 23.248], [0.835, 5.546, 14.706], [3.283, 0.582, 23.612], [3.138, 9.617, 20.037], [6.784, 9.712, 22.144], [-0.215, 4.467, 22.162], [1.532, 3.35, 21.866], [6.176, 5.226, 15.864], [6.781, 3.022, 23.682], [8.532, 1.875, 23.25], [8.534, 3.353, 21.869], [10.034, 4.745, 19.907], [4.741, 2.715, 19.626], [-0.23, 7.066, 17.663], [6.784, 8.276, 23.678], [1.528, 0.626, 21.661], [8.539, 5.881, 21.68], [8.531, 0.628, 21.661], [1.537, 8.597, 21.858], [5.185, 10.113, 17.787], [-0.218, 3.021, 23.683], [5.033, 0.624, 21.66], [9.895, 1.713, 19.366], [3.284, 4.465, 22.154], [1.631, 0.402, 19.445], [2.857, 7.199, 16.775], [6.733, 6.162, 18.852], [3.286, 8.278, 23.677], [2.783, 2.582, 16.498], [8.605, 3.293, 19.406], [10.014, 1.746, 17.033], [6.836, 9.64, 20.043], [3.674, 4.429, 19.87], [5.036, 7.128, 23.257], [7.685, 5.706, 17.144], [5.024, 7.264, 19.042], [3.201, 1.678, 19.826], [6.781, 0.58, 23.617], [3.288, 5.833, 23.629], [7.094, 1.846, 19.255], [6.818, 6.956, 15.024], [4.61, 2.615, 17.653], [3.286, 9.713, 22.14], [4.162, 1.318, 15.447], [5.812, 8.402, 12.881], [6.786, 5.833, 23.634], [-0.214, 9.656, 20.023], [8.536, 8.599, 21.866], [2.529, 4.399, 17.149], [8.546, 0.092, 19.496], [5.035, 3.349, 21.863], [-0.207, 5.834, 23.638], [1.531, 1.875, 23.249], [2.87, 9.407, 14.496], [4.97, 9.19, 19.409], [10.21, 6.704, 19.662], [6.874, 4.448, 19.902], [-0.214, 9.715, 22.142], [-0.22, 0.58, 23.618], [8.538, 7.132, 23.263], [3.298, 5.76, 18.352], [6.784, 4.467, 22.16], [5.162, 5.354, 17.495], [3.282, 3.022, 23.678], [-0.21, 8.278, 23.676], [6.87, 8.544, 14.294], [0.82, 2.25, 15.485], [6.75, 3.388, 15.271], [6.932, 7.179, 11.021], [-0.037, 2.091, 12.768], [1.352, 7.964, 17.384], [2.979, 8.802, 11.514], [8.982, 3.32, 17.487], [4.591, 5.316, 14.589], [4.27, 10.411, 14.45], [2.582, 7.027, 14.445], [1.73, 6.946, 19.054], [9.4, 6.543, 15.537], [8.661, 1.59, 15.246], [8.734, 0.204, 17.512], [8.59, 8.78, 14.297], [4.026, 4.13, 13.45], [6.387, 1.197, 16.787], [0.247, 9.885, 14.096], [5.898, 9.835, 15.043], [1.441, 9.624, 17.861], [0.673, 8.224, 15.6]]}, "run_times": ["melt and quench of 2 cells with the learned potential PET-MAD, 64 runs (166 atoms): 2,904 to 7,029 s each on 4 vCPUs (AMD EPYC, Intel Xeon).", "r²SCAN relaxation, 128 runs (166 atoms): 100 to 1,535 s each on 16 vCPUs (AMD EPYC, Intel Xeon).", "HSE06 single point, 4 runs (166 atoms): 404 to 807 s each on 16 vCPUs (AMD EPYC, Intel Xeon)."]}